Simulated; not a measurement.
{"property": "adsorption energy", "adsorbate": "NH3", "adsorbate_name": "ammonia", "adsorbate_formula": "H3N", "surface": "bare amorphous Al₂O₃", "series": ["Adsorption of the hydrides of C, N, O and F on bare amorphous Al₂O₃, changing the element", "Adsorption of NHx on bare amorphous Al₂O₃, changing the number of H", "Adsorption of NH3 on bare Al₂O₃, changing its form and face", "Adsorption of NH3 on amorphous Al₂O₃, changing how the surface is ended"], "definition": "The energy of the slab with one adsorbate, less those of the relaxed clean slab and the free adsorbate, so that a negative one means binding. It has no zero-point, thermal or spin–orbit term.", "method": "Plane-wave PAW DFT, with a dipole correction and Gaussian smearing of 0.01 eV, extrapolated to none. r²SCAN+rVV10 relaxed the slabs at a cutoff of 570 eV with the Γ point. rev-vdW-DF2, RPBE-D3, HSE06-D3 and ωB97M-V are self-consistent single points on those structures, at 510 eV (570 for ωB97M-V). D3 is the dftd3 library's, with zero damping for RPBE and Becke–Johnson damping for HSE06. The free adsorbate is in a box, at Γ. The DFT code's cutoffs are the middle of a smooth edge, and its single points have its search for lower electronic states. The slab's runs have no spin, and that with the adsorbate was tested for a magnetic state.", "slab": "The slab was cut from a glass that the learned potential PET-MAD-S 1.6 quenched from the melt, and that r²SCAN+rVV10 relaxed to zero stress. Its lower part is held, and carries three split water molecules. That potential placed the water, and annealed the slab, and r²SCAN+rVV10 then chose among several forms. Its cell has 36 Al, 57 O and 6 H, and one adsorbate on one side, which is 0.90 per nm².", "search": "The learned potential PET-MAD with D3 proposed poses from 80 starts and 48 further moves. DFT took a few steps in 10 trials, and went on to relax 4. The search was for the whole molecule, and didn't look for its reactions, whose products may lie much lower. Starts were put in contact, so a barrier may lie between the gas and a structure here.", "known_errors": "Against 25 measured energies of small molecules on bare MgO, TiO₂ and ZnO, r²SCAN+rVV10 passed our check. It missed them by 0.12 eV on average (20% of their mean), always binding too strongly, and changes between like cases by 0.08 eV (23%). The other methods' errors in the energies were 9% in rev-vdW-DF2, 17% in RPBE-D3, 24% in HSE06-D3 and 19% in ωB97M-V. None of those faces was a glass, so this case counts as unchecked. In 76 adsorptions of molecules on silicon and, less often, its oxide and nitride, mostly weak ones, the mean differences from our values corrected to CCSD(T) were 8% (0.05 eV) for r²SCAN+rVV10, 10% for rev-vdW-DF2, 12% for ωB97M-V, 15% for RPBE-D3 and 17% for HSE06-D3. In 70 random cases, two searches that were at least as thorough as this one differed by over 0.05 eV in five (by up to 1.2 eV, or about 50%), and in a sixth only one of them found a minimum with the molecule whole. So a lower structure is missed in a few per cent or more. In 25 cases, 1.3 to 2 times the area moved the energy by 0.02 eV on average (1%), and 0.19 at most. In 27 cases on nine crystalline faces, a slab half as thick again moved it by 0.01 eV on average (1%) and 0.08 at most, but on rutile TiO₂(110) the thickness moved it by up to 0.3 eV (12%). ", "notes": ["This is one patch of 1.1 nm² of one glass, whose sites differ from each other and from other patches'."], "adsorption_energy_eV": {"r²SCAN+rVV10": -1.61, "rev-vdW-DF2": -1.49, "RPBE-D3": -1.41, "HSE06-D3": -1.56, "ωB97M-V": -1.55}, "agreement": "The 5 functionals agree on the sign. They span 0.20 eV, or 12% of r²SCAN+rVV10's value.", "log10_of_the_desorption_rate_per_s": {"about": "Only an estimate, which takes the binding energy for the barrier. Its prefactor of 1e15 per second is assumed, and could be off by two or three powers of ten. Each 0.1 eV of error in the energy is about another, and r²SCAN+rVV10 mostly binds too strongly, so the true rate is probably higher, and may lie outside the range. A reaction may come first.", "150 °C": {"r²SCAN+rVV10": -4, "range_over_the_functionals": [-4, -2]}, "300 °C": {"r²SCAN+rVV10": 1, "range_over_the_functionals": [1, 3]}}, "in_r²SCAN+rVV10": {"geometry": {"about": "A bond here is a distance within 0.4 Å of the sum of two covalent radii, or 0.3 Å with H.", "binding": "Its N is bonded to 1 Al of the surface.", "bonds_to_the_surface": {"adsorbate N (which had bonds to 3 H) to surface Al (which had bonds to 3 O)": {"ang": [2.0], "bond_index_ICOBI": [0.4]}}, "height_of_its_lowest_N_over_the_outermost_O_ang": 1.51, "its_most_changed_bonds_free_and_adsorbed_ang": {"N–H": [[1.013, 1.018], [1.013, 1.015], [1.013, 1.015]]}, "angles_free_and_adsorbed_deg": {"at its bonded N": [[106.4, 106.5, 106.5], [107.3, 108.1, 108.1]]}, "largest_move_in_the_slab_but_for_H_ang": {"Al": 0.35}, "shortest_distance_to_its_periodic_images_ang": 8.91}, "parts_of_the_energy_eV": {"straining_the_slab": 0.3, "straining_the_adsorbate": 0.0, "joining_the_two_in_those_shapes": -1.91}, "rVV10's_term_within_the_whole_eV": -0.09, "bader_charges_e": {"net_on_the_adsorbate's_atoms": 0.03, "at_its_closest_bonds_before_and_after": {"adsorbate N (which had bonds to 3 H)": [-1.05, -1.22], "surface Al (which had bonds to 3 O)": [2.54, 2.56]}}, "dipole_of_the_free_adsorbate_debye": 1.5, "shift_of_the_vacuum_level_on_adsorption_eV": -1.3, "vibrations": {"about": "Harmonic and unscaled. The slab is fixed but for atoms bonded to the adsorbate (unless 6.5 or more times as heavy as their partner), so some modes are partly the slab's. The zero-point change is with all of it fixed. The adsorbed list has only modes with over 12% of their kinetic energy on the adsorbate. Modes against the surface are rough, and those under 100 cm⁻¹ aren't listed.", "free_per_cm": [3594, 3594, 3467, 1668, 1667, 1039], "adsorbed_per_cm": [3569, 3547, 3438, 1649, 1641, 1259, 742, 673, 598, 500, 442, 255, 110], "change_of_zero_point_energy_on_adsorption_eV": 0.13}, "other_relaxed_structures": [{"binding": "Its N is bonded to 1 Al of the surface. It donates 1 hydrogen bond.", "closest_bonds": ["adsorbate N (which had bonds to 3 H) to surface Al (which had bonds to 4 O), 2.03 Å"], "energy_from_the_same_zero_eV": -1.6}], "structure": {"about": "In Å, from the slab's nearest atom, with z along the outward normal.", "cell_ang": [[10.363, 0.0, 0.0], [-0.074, 10.699, 0.0], [0.0, 0.0, 27.0]], "adsorbate": ["N 0.57 -0.88 1.70", "H 0.08 -1.77 1.70", "H 1.56 -1.07 1.80", "H 0.26 -0.37 2.53"], "nearest_atoms_of_the_slab": ["Al 0.00 0.00 0.00", "O -1.68 -0.05 0.19", "O 0.62 -1.28 -1.10", "O -1.75 -2.62 -0.45", "O 1.10 1.26 -0.31", "Al 2.29 -1.48 -1.53", "O 3.43 -0.17 -0.99", "O 2.85 -3.00 -1.02", "Al -2.72 -1.10 -0.75", "Al -0.57 -2.21 -2.02"]}}, "orbital_levels_from_the_vacuum_eV": {"about": "A thin slab's edges differ from a thick crystal's, and may be those of either face. An empty level within 1.2 eV of the vacuum is left out.", "r²SCAN+rVV10": {"clean_slab_over_the_whole_zone": {"highest_filled": -7.2, "lowest_empty": -2.87}, "free_adsorbate": {"highest_filled": -6.49}, "with_the_adsorbate_on_the_mesh": {"highest_filled": -5.73, "lowest_empty": -1.61, "shares_of_those_on_the_adsorbate": [0.02, 0.03]}}, "HSE06": {"clean_slab_over_the_whole_zone": {"highest_filled": -8.03, "lowest_empty": -2.64}, "free_adsorbate": {"highest_filled": -7.36}, "with_the_adsorbate_on_the_mesh": {"highest_filled": -6.56, "lowest_empty": -1.39, "shares_of_those_on_the_adsorbate": [0.02, 0.07]}}}, "runs_below": "They are those on the slab with its adsorbate, and any that ran out of memory. The references' had like inputs, and are left out with their warnings. The first steps were stopped after six on purpose, which the DFT code can call a failure.", "run_times": ["search for poses with the learned potential PET-MAD-S 1.6.0 and D3 (103 atoms): 1,704 s on 16 vCPUs (AMD EPYC).", "r²SCAN+rVV10 first steps from several poses in the DFT code, 3 runs (103 atoms): 126 to 302 s each on 8 vCPUs (AMD EPYC).", "r²SCAN+rVV10 relaxation, 2 runs (103 atoms): 56 to 158 s each on 8 vCPUs (AMD EPYC, Intel Xeon).", "r²SCAN+rVV10 forces at displaced structures, for vibrations, in the DFT code (103 atoms): 829 s on 8 vCPUs (Intel Xeon).", "r²SCAN+rVV10 single point, 2 runs (103 atoms): 91 to 146 s each on 8 vCPUs (AMD EPYC).", "rev-vdW-DF2 and RPBE single points (103 atoms): 43 s on 8 vCPUs (AMD EPYC).", "HSE06 single point (103 atoms): 20 s on one H200.", "ωB97M-V single point (103 atoms): 19 s on one H200."]}